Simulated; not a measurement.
{"formula": "Lu3Pt", "space_group": "Pnma", "property": "relaxed structure and formation energy", "method": {"name": "r²SCAN", "program": "dft", "known_error": "On alloys and other crystals with few anions or none in our tests, it missed measured formation enthalpies by 0.05 eV per atom and volumes by 1.5% on average. Its competing phases and elements may have used any of our builds. Put on one zero, their energies agreed within 0.13 meV per atom in nine of ten, but about one magnetic run in fifty ended in another state."}, "notes": ["A learned potential took the relaxation's first steps, and DFT finished it. No distortion of lower symmetry was looked for, except any that an order of spins or orbitals brings, so the crystal may be unstable against one.", "The values with spin–orbit coupling rest on a further run, with no atom moved and the spins started along c. All the others leave it out.", "The hull is built from a list of measured and predicted phases of these elements, in the same method. Most of those were relaxed by a learned potential and then loosely by DFT, which in a few left the potential's cell as it was.", "In our tests the cohesive energies of 22 transition metals missed by 0.4 eV per atom on average, and a compound carries its elements' errors in proportion.", "The states at the Fermi level are averaged over about 0.1 eV.", "A label such as Lu1 counts that element's sites, in the structure's order.", "The formation energy is relative to hcp Lu (ferromagnetic in r²SCAN, unlike the real metal; the moments lower that metal by about 25 meV per Lu atom) and fcc Pt.", "Our list of phases has no other structure of this formula, so none was compared."], "caution": "Some of these results are doubtful; see the notes after them.", "values": {"formation_energy_eV_per_atom": -0.773, "energy_above_hull_meV_per_atom": 17, "cohesive_energy_eV_per_atom": 5.44, "band_gap_eV": 0.0, "states_at_fermi_level_per_eV_per_atom": 0.95, "unenhanced_sommerfeld_coefficient_mJ_per_K2_per_mol_of_atoms": 2.23, "density_g_per_cm3": 11.83, "volume_Å3_per_atom": 25.26, "magnetic_order": "ferromagnetic", "kind_of_order_is_decided_in_this_method": false, "net_moment_μB_per_formula_unit": 0.24, "formation_energy_with_spin_orbit_eV_per_atom": -0.771, "band_gap_with_spin_orbit_eV": 0.0, "states_at_fermi_level_with_spin_orbit_per_eV_per_atom": 0.98, "dimensions_of_bonding": 3, "is_polar": false, "nearest_neighbours_Å": {"Lu–Pt": 2.74}, "neighbours": {"Lu1": "2 Pt at 2.74 and 2.80 Å (132° apart) and 8 Lu (2 at 3.43, 2 at 3.46 and 4 at 3.54 Å)", "Lu2": "3 Pt (1 at 2.80, 1 at 2.87 and 1 at 3.25 Å, the nearest two 99° apart) and 10 Lu at 3.43 to 3.58 Å", "Pt": "8 Lu (6 at 2.74 to 2.87 and 2 at 3.25 Å)"}, "lowest_mixture_of_other_formulas": [{"formula": "Lu2Pt", "space_group": "Pnma", "share_of_atoms": 0.75, "formation_energy_eV_per_atom": -1.053, "structure_is_from": "the Materials Project"}, {"formula": "Lu", "share_of_atoms": 0.25}], "energy_above_that_mixture_meV_per_atom": 17}, "structure": {"cell": {"a": 6.89, "b": 9.281, "c": 6.321}, "sites": [["Lu", "4c", 0.025, 0.25, 0.1234], ["Lu", "8d", 0.1805, 0.0597, 0.6839], ["Pt", "4c", 0.3926, 0.25, 0.9571]], "relaxed_in": "r²SCAN", "before_relaxation": {"source": "a calculated one from the Materials Project", "space_group": "Pnma", "cell": {"a": 6.87, "b": 9.295, "c": 6.319}, "sites": [["Lu", "4c", 0.0272, 0.25, 0.1253], ["Lu", "8d", 0.1797, 0.0609, 0.6852], ["Pt", "4c", 0.3929, 0.25, 0.9573]]}}, "notes_on_the_results": {"notes": ["The relaxed crystal is itself among the listed phases, one from the Materials Project, and the Materials Project or the COD lists a sample in its space group.", "The magnetic order is undecided, since the lowest states are too close to rank with confidence. DFT often gives a metal weak moments that the real one lacks, so this one's may not be real."]}, "run_times": {"relaxation_and_ground_state": ["r²SCAN single point, 2 runs (16 atoms): 28 s (90 k-points, light settings) and 44 s (24 k-points, spin-polarised) on 4 vCPUs (AMD EPYC).", "r²SCAN single point, 10 runs (16 atoms): from 19 s (90 k-points, spin-polarised, light settings) to 81 s (240 k-points, spin-polarised) on 16 vCPUs (AMD EPYC), summing to 7.2 min.", "r²SCAN relaxation (16 atoms, 96 k-points, spin-polarised, 6 steps): 74 s on 16 vCPUs (AMD EPYC).", "r²SCAN single point with band energies (16 atoms, 240 k-points, bands at 126 k-points, spin-polarised): 1.9 min on 16 vCPUs (AMD EPYC).", "r²SCAN single point with density of states (16 atoms, 54 k-points, 432-point k-mesh for the density of states, spin-polarised): 50 s on 16 vCPUs (AMD EPYC).", "r²SCAN+SOC single point with density of states (16 atoms, 54 k-points, 432-point k-mesh for the density of states): 4.1 min on 16 vCPUs (AMD EPYC).", "Together these used 4.2 vCPU-hours."]}}